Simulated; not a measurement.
{"material": "amorphous SiO₂/largely crystalline HfO₂ with an oxide layer of 75% Dy and 25% Gd", "family": "dipole layers between amorphous silica and largely crystalline hafnia", "design": {"dopant": "Gd", "codopant": "Dy", "share": 75}, "added_cations_1e14_per_cm2": {"Dy": 5.44, "Gd": 1.81}, "method": "Learned potentials made this structure. NEP89 quenched the two films, and PET-MAD relaxed them, and then, with every mass set to 25 u, melted the middle of the stack at 5000 K, held it at 3200 K for 4.5 ps, cooled it to 1400 K in 9 ps and then to 100 K, and relaxed it. r²SCAN in VASP at 420 eV (PAW, Γ point, dipole correction) then relaxed it for up to 12 steps, towards 0.12 eV/Å. Atoms tagged 0 stayed where the potentials put them, and those tagged 2 moved as one body. A threshold shift is the vacuum step of a blank, which is the same stack with a layer of HfO₂, less this stack's. The learned potential is poor for open 4f shells, so it melted Y in place of Dy, and only the DFT relaxation tells the two apart. There Dy is trivalent, with its 4f electrons held in the core, so their levels are left out of the gap. The learned potential is poor for open 4f shells, so it melted Y in place of Gd, and only the DFT relaxation tells the two apart. There Gd is trivalent, with its 4f electrons held in the core, so their levels are left out of the gap. Our DFT code has no PAW file of Eu, Gd or Yb with 4f in the core, so VASP calculated these cells. The undoped ones are our DFT code's.", "check_against_measurements": "This method missed its check: for six elements, differences between mean shifts were 0.32 V off, where 0.25 was allowed and predicting no change gives 0.44. That supports a large change's direction, and not its size. The other quantities are unchecked. Measured with Dy alone, in other stacks: about −0.25 V from a 1 nm cap, of which an unknown share reached the interface (Van Elshocht et al., Journal of Vacuum Science and Technology B 27, 209, 2009). Measured with Gd alone, in other stacks: about −0.35 V from a cap of unknown dose, though +0.11 V without the gate's silicon overlayer (Caraveo-Frescas et al., Applied Physics Letters, 2012).", "limits": "There is no silicon channel, gate metal or fixed charge, and the layer was put at the interface by hand. The potentials have no explicit long-range electrostatics. PET-MAD's energies favour large dipoles more than r²SCAN's do, so it probably exaggerates differences between layers. The slab's free faces can set its gap. The melt's height is fixed by an assumed volume for each oxide, which the added thickness mostly repeats.", "note": "This is one small glass. Its step scatters from glass to glass by 0.6 to 1.2 V, depending on the layer, so only the mean of many is a prediction. A state's shares are of its weight inside VASP's PAW spheres, and another division would give other shares.", "caution": "Some of these results are doubtful; see the notes after them.", "zero_of_the_shifts": "The blank only adds HfO₂ to HfO₂, which should shift nothing, yet its vacuum step lies 0.26 ± 0.05 V from that of the stack with no layer, for an unknown cause. So the zero of these shifts is unsure by about that much, and those from the blank were mostly more negative than the measured ones.", "threshold_shift_of_all_cells_V": {"mean": -0.451, "standard_error": 0.075, "cells": 128, "mean_from_the_stack_with_no_layer": -0.186}, "r2SCAN": {"vacuum_step_hafnia_less_silica_eV": -1.332, "slab_gap_eV": 4.347, "highest_filled_state_shares": {"O": 0.95, "Si": 0.0, "Hf": 0.01, "Dy": 0.01, "Gd": 0.02}, "lowest_empty_state_shares": {"O": 0.24, "Si": 0.03, "Hf": 0.21, "Dy": 0.45, "Gd": 0.07}, "threshold_shift_V": -0.595, "largest_force_left_eV_per_angstrom": 0.151, "dopants": {"Dy": {"effective_coordination_number": 5.17, "oxygen_bond_angstrom": 2.262, "share_of_its_oxygens_on_Si": 0.56, "share_of_its_oxygens_on_Hf": 0.52}, "Gd": {"effective_coordination_number": 4.99, "oxygen_bond_angstrom": 2.289, "share_of_its_oxygens_on_Si": 0.55, "share_of_its_oxygens_on_Hf": 0.55}}, "Si_O_Si_bridges": 40, "oxygens_on_one_Si": 17, "O_O_bonds": 0}, "structure_from_the_learned_potentials": {"cell_angstrom": [10.5, 10.5, 29.0], "elements": "O O O O Si O O Si Si Si O O Si O O O O Si Si O O O O O Si Si O Si O O O O O Si Si Si O Si Si Si Si O O O O O O Si O O O O O O O O O O Si Si Si O O Si O O Si O O O Si O O O O O Hf O O Hf O O O O Hf O O O O O O O Hf O Hf O Hf O O Hf O O Hf Hf Hf Hf O Hf Hf O O Hf O O Hf O O O O O O Hf Hf O Hf O O O O O Hf Hf Hf O O Hf O Hf O O Hf O O O O Dy O O O O O Dy O Gd O O O O Dy O Gd Dy Dy Dy", "tags": "10110100000110001001000101100101011111111000110110010101111011101001000121111222212212211111221112221112111221121212212121112112121222221221122211111111111111111111", "positions_angstrom": [[2.005, 5.979, 10.516], [8.428, 9.501, 7.324], [1.104, 2.627, 9.592], [8.639, 8.945, 12.172], [6.46, 1.243, 5.848], [7.127, 6.842, 11.608], [7.334, 5.438, 5.565], [0.918, 10.482, 6.362], [5.293, 10.36, 8.093], [8.407, 6.592, 6.023], [3.147, 2.494, 5.931], [8.142, 2.669, 18.049], [7.424, 8.366, 11.207], [2.041, 4.934, 5.901], [6.105, 4.55, 7.815], [6.341, 0.931, 7.44], [3.717, 0.02, 11.959], [0.314, 2.493, 8.175], [7.405, 8.448, 8.02], [2.089, 9.724, 10.009], [0.814, 1.424, 7.085], [8.409, 8.034, 5.193], [5.873, 8.886, 7.631], [4.492, 5.109, 10.083], [0.693, 5.272, 6.769], [5.185, 10.482, 11.269], [7.56, 1.132, 10.18], [3.574, 0.929, 5.976], [9.287, 2.164, 8.568], [5.409, 2.728, 9.519], [3.861, 0.274, 7.452], [9.833, 1.846, 11.235], [2.281, 0.068, 5.464], [0.729, 9.356, 9.192], [8.676, 8.302, 13.739], [0.172, 6.958, 15.088], [5.642, 1.504, 11.774], [0.696, 6.324, 9.577], [9.158, 1.226, 9.881], [6.237, 10.015, 16.761], [2.587, 9.281, 11.525], [7.872, 6.982, 7.515], [10.147, 10.115, 5.414], [5.003, 0.852, 5.178], [6.124, 9.259, 11.793], [0.3, 7.901, 9.704], [0.218, 3.897, 7.434], [6.547, 2.36, 10.626], [1.361, 9.311, 12.528], [9.927, 5.966, 5.998], [1.153, 6.205, 7.997], [3.616, 8.059, 11.571], [7.592, 0.254, 5.188], [2.624, 3.566, 11.316], [3.555, 4.084, 7.942], [5.13, 10.4, 9.681], [2.752, 3.197, 14.712], [7.268, 3.627, 11.2], [0.953, 2.798, 11.25], [6.264, 4.364, 6.183], [3.217, 5.104, 11.136], [9.99, 10.345, 9.648], [9.913, 5.513, 10.074], [4.898, 4.13, 8.855], [1.584, 1.588, 12.172], [6.743, 2.852, 5.733], [3.355, 4.049, 6.316], [3.896, 5.366, 12.599], [0.94, 9.397, 7.566], [4.732, 4.597, 5.628], [8.635, 9.6, 5.715], [7.582, 8.59, 9.631], [4.527, 9.573, 22.007], [9.437, 7.152, 16.186], [1.042, 5.599, 14.943], [6.545, 7.66, 18.65], [10.452, 3.872, 14.33], [7.296, 0.827, 23.766], [1.998, 9.572, 21.8], [0.756, 2.574, 23.389], [7.295, 7.829, 23.778], [9.802, 7.069, 13.658], [7.295, 4.322, 23.772], [4.852, 4.328, 23.815], [4.386, 0.981, 18.146], [4.852, 7.822, 23.818], [4.531, 2.576, 22.002], [5.233, 8.835, 16.242], [8.175, 0.943, 20.17], [8.624, 4.449, 20.096], [2.942, 4.261, 20.044], [3.006, 7.825, 20.092], [6.0, 2.574, 23.395], [9.774, 9.573, 22.009], [9.738, 4.582, 18.255], [0.238, 3.951, 12.248], [7.006, 2.924, 19.765], [4.853, 0.826, 23.818], [7.246, 6.082, 21.817], [5.999, 9.573, 23.398], [3.187, 6.189, 17.381], [9.833, 3.955, 16.339], [9.611, 1.209, 18.672], [0.75, 6.074, 23.391], [2.034, 2.447, 19.69], [1.984, 9.524, 19.511], [10.434, 0.626, 16.902], [3.412, 7.824, 22.286], [5.995, 6.075, 23.398], [0.774, 8.711, 18.221], [0.272, 2.968, 18.87], [8.659, 7.826, 22.3], [3.79, 7.342, 14.682], [7.245, 9.575, 21.813], [7.259, 6.086, 19.65], [4.529, 6.076, 21.998], [10.108, 4.328, 23.82], [8.976, 9.751, 18.53], [2.049, 7.827, 23.764], [3.259, 0.767, 20.062], [9.775, 6.077, 22.005], [2.499, 6.061, 19.211], [7.44, 9.334, 19.662], [3.174, 9.798, 17.839], [3.415, 4.325, 22.283], [2.816, 2.23, 17.791], [0.621, 5.816, 18.778], [2.002, 2.576, 21.8], [5.345, 2.148, 19.291], [2.049, 4.321, 23.758], [3.131, 8.779, 15.958], [3.417, 0.824, 22.284], [8.663, 4.326, 22.298], [10.108, 0.825, 23.818], [9.778, 2.578, 22.006], [0.754, 9.572, 23.39], [8.472, 7.717, 20.269], [8.666, 0.825, 22.295], [2.048, 0.822, 23.754], [7.899, 5.457, 17.712], [9.885, 9.155, 16.78], [1.999, 6.08, 21.805], [10.106, 7.822, 23.822], [7.251, 2.58, 21.811], [5.614, 0.984, 16.402], [7.547, 3.861, 16.042], [0.126, 1.915, 14.435], [1.122, 8.206, 15.57], [7.685, 9.403, 16.451], [9.429, 9.499, 14.546], [8.548, 4.252, 14.029], [3.463, 2.223, 12.891], [6.042, 10.167, 18.423], [8.681, 5.092, 11.765], [5.983, 4.631, 19.781], [0.731, 0.695, 19.765], [5.853, 5.207, 15.679], [7.228, 7.756, 14.192], [6.864, 7.148, 16.382], [2.858, 10.497, 15.097], [3.508, 5.298, 15.418], [10.406, 0.276, 12.909], [5.06, 7.227, 12.879], [1.725, 1.586, 15.945]]}, "structure_after_r2SCAN": {"cell_angstrom": [10.5, 10.5, 29.0], "elements": "O O O O Si O O Si Si Si O O Si O O O O Si Si O O O O O Si Si O Si O O O O O Si Si Si O Si Si Si Si O O O O O O Si O O O O O O O O O O Si Si Si O O Si O O Si O O O Si O O O O O Hf O O Hf O O O O Hf O O O O O O O Hf O Hf O Hf O O Hf O O Hf Hf Hf Hf O Hf Hf O O Hf O O Hf O O O O O O Hf Hf O Hf O O O O O Hf Hf Hf O O Hf O Hf O O Hf O O O O Dy O O O O O Dy O Gd O O O O Dy O Gd Dy Dy Dy", "tags": "10110100000110001001000101100101011111111000110110010101111011101001000121111222212212211111221112221112111221121212212121112112121222221221122211111111111111111111", "positions_angstrom": [[1.978, 5.858, 10.512], [8.428, 9.501, 7.324], [1.149, 2.615, 9.549], [8.653, 8.941, 12.083], [6.46, 1.243, 5.848], [7.136, 6.808, 11.507], [7.334, 5.438, 5.565], [0.918, 10.482, 6.362], [5.293, 10.36, 8.093], [8.407, 6.592, 6.023], [3.147, 2.494, 5.931], [8.141, 2.721, 17.764], [7.436, 8.341, 11.156], [2.041, 4.934, 5.901], [6.105, 4.55, 7.815], [6.341, 0.931, 7.44], [3.725, -0.119, 11.932], [0.314, 2.493, 8.175], [7.405, 8.448, 8.02], [2.098, 9.698, 9.967], [0.814, 1.424, 7.085], [8.409, 8.034, 5.193], [5.873, 8.886, 7.631], [4.494, 5.086, 10.104], [0.693, 5.272, 6.769], [5.188, 10.422, 11.252], [7.553, 1.119, 10.176], [3.574, 0.929, 5.976], [9.287, 2.164, 8.568], [5.398, 2.711, 9.501], [3.861, 0.274, 7.452], [9.841, 1.849, 11.196], [2.281, 0.068, 5.464], [0.722, 9.326, 9.183], [8.696, 8.282, 13.633], [0.239, 7.008, 14.915], [5.612, 1.441, 11.768], [0.702, 6.285, 9.569], [9.148, 1.208, 9.866], [6.183, 10.076, 16.519], [2.597, 9.177, 11.451], [7.872, 6.982, 7.515], [10.147, 10.115, 5.414], [5.003, 0.852, 5.178], [6.132, 9.204, 11.759], [0.324, 7.868, 9.722], [0.218, 3.897, 7.434], [6.509, 2.322, 10.63], [1.389, 9.204, 12.482], [9.927, 5.966, 5.998], [1.153, 6.205, 7.997], [3.625, 7.951, 11.415], [7.592, 0.254, 5.188], [2.696, 3.442, 11.319], [3.555, 4.084, 7.942], [5.129, 10.382, 9.672], [2.446, 3.229, 14.56], [7.204, 3.58, 11.252], [1.023, 2.752, 11.191], [6.264, 4.364, 6.183], [3.199, 5.002, 11.138], [9.988, 10.32, 9.656], [9.904, 5.462, 9.98], [4.898, 4.13, 8.855], [1.596, 1.462, 12.039], [6.743, 2.852, 5.733], [3.355, 4.049, 6.316], [3.838, 5.332, 12.606], [0.94, 9.397, 7.566], [4.732, 4.597, 5.628], [8.635, 9.6, 5.715], [7.603, 8.617, 9.605], [4.475, 9.644, 21.688], [9.522, 7.169, 16.026], [1.112, 5.66, 14.773], [6.456, 7.7, 18.386], [10.633, 3.838, 14.202], [7.244, 0.898, 23.448], [1.946, 9.642, 21.482], [0.704, 2.644, 23.07], [7.243, 7.9, 23.459], [9.84, 7.084, 13.505], [7.243, 4.393, 23.454], [4.8, 4.398, 23.496], [4.344, 1.074, 17.89], [4.8, 7.892, 23.499], [4.479, 2.646, 21.683], [5.149, 8.939, 15.977], [8.129, 1.024, 19.881], [8.588, 4.511, 19.802], [2.919, 4.32, 19.784], [3.011, 7.928, 19.784], [5.948, 2.645, 23.076], [9.722, 9.644, 21.691], [9.735, 4.652, 17.999], [0.328, 3.925, 12.152], [6.99, 2.985, 19.463], [4.802, 0.897, 23.499], [7.195, 6.153, 21.498], [5.947, 9.644, 23.08], [3.24, 6.152, 17.208], [9.942, 3.95, 16.154], [9.577, 1.263, 18.423], [0.698, 6.145, 23.072], [1.996, 2.535, 19.4], [1.946, 9.592, 19.206], [10.37, 0.604, 16.69], [3.36, 7.895, 21.967], [5.943, 6.146, 23.08], [0.683, 8.704, 18.074], [0.227, 3.021, 18.633], [8.608, 7.896, 21.981], [3.807, 7.413, 14.469], [7.193, 9.646, 21.494], [7.222, 6.138, 19.352], [4.477, 6.147, 21.68], [10.056, 4.398, 23.501], [8.901, 9.819, 18.306], [1.997, 7.898, 23.446], [3.246, 0.834, 19.74], [9.724, 6.148, 21.686], [2.485, 6.127, 18.986], [7.353, 9.384, 19.381], [2.951, 10.009, 17.377], [3.363, 4.396, 21.964], [2.821, 2.362, 17.537], [0.632, 5.846, 18.513], [1.95, 2.647, 21.482], [5.333, 2.231, 18.982], [1.997, 4.392, 23.439], [3.12, 8.978, 15.527], [3.365, 0.895, 21.965], [8.611, 4.397, 21.979], [10.057, 0.896, 23.499], [9.726, 2.648, 21.687], [0.702, 9.642, 23.072], [8.404, 7.784, 19.962], [8.614, 0.896, 21.976], [1.997, 0.893, 23.436], [7.888, 5.522, 17.415], [9.805, 9.15, 16.625], [1.947, 6.151, 21.486], [10.054, 7.893, 23.503], [7.199, 2.651, 21.493], [5.602, 1.06, 16.153], [7.608, 3.918, 15.758], [0.093, 1.866, 14.273], [1.178, 8.288, 15.378], [7.614, 9.41, 16.26], [9.422, 9.488, 14.445], [8.693, 4.28, 13.9], [3.396, 1.95, 12.976], [5.917, 10.193, 18.177], [8.693, 5.048, 11.705], [5.968, 4.686, 19.481], [0.726, 0.761, 19.463], [5.848, 5.215, 15.378], [7.249, 7.723, 14.063], [6.68, 7.15, 16.159], [2.897, 10.74, 14.645], [3.456, 5.302, 15.193], [10.418, 0.22, 12.788], [5.08, 7.124, 12.703], [1.643, 1.549, 15.842]]}, "notes_on_the_results": {"known_limit": "Where our DFT code holds a lanthanide's 4f shell in the core, it uses pslibrary's PAW files with an added f projector. That projector was set by agreement with VASP, so a repeat in VASP isn't wholly independent. "}, "run_times": ["melt and quench of 2 cells with the learned potential PET-MAD, 64 runs (164 atoms): 3,601 to 6,739 s each on 4 vCPUs (AMD EPYC).", "r²SCAN relaxation in VASP, 128 runs (164 atoms): 1,107 to 6,938 s each on 16 vCPUs (AMD EPYC, Intel Xeon).", "HSE06 single point in VASP, 4 runs (164 atoms): 1,391 to 2,169 s each on 16 vCPUs (AMD EPYC, Intel Xeon)."]}